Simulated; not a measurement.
{"formula": "HfRh4Zn2In", "space_group": "P4/mmm", "property": "plasma frequency and Fermi velocity", "method": {"name": "r²SCAN", "program": "The DFT code and BoltzTraP2 26.3.1", "known_error": "In our tests on 28 metals, its plasma frequencies missed the measured ones by 13% in the median and were mostly too high, most of all in the magnets Fe and FeSn, at 1.7 and 2.6 times the measured."}, "notes": ["BoltzTraP2 interpolated the bands from 168 irreducible k-points. The sums over the Fermi surface are at 300 K, without spin–orbit coupling. The plasma frequency is Drude's, unscreened. All electrons are taken to have one mean free path λ, which isn't calculated. Correlations that make electrons heavier are left out."], "structure": {"cell": {"a": 4.375, "c": 6.26}, "sites": [["Hf", "1a", 0, 0, 0], ["Rh", "4i", 0, 0.5, 0.2498], ["Zn", "1b", 0, 0, 0.5], ["Zn", "1c", 0.5, 0.5, 0], ["In", "1d", 0.5, 0.5, 0.5]], "relaxed_in": "r²SCAN", "starting_structure": "a calculated one from the Open Quantum Materials Database"}, "values": {"plasma_frequency_eV": 3.69, "rms_fermi_velocity_1e5_m_per_s": 6.55, "resistivity_times_mean_free_path_1e-16_ohm_m2": 26.7, "lowest_plasma_frequency_eV": 3.61, "highest_plasma_frequency_eV": 3.85, "resistivity_times_mean_free_path_along_best_axis_1e-16_ohm_m2": 24.8, "resistivity_times_mean_free_path_along_worst_axis_1e-16_ohm_m2": 27.8}, "ground_state": {"method": "r²SCAN", "program": "dft", "energy_above_hull_meV_per_atom": 0, "magnetic_order": "none"}, "notes_on_the_results": {"notes": ["The plasma frequency is 3.61 eV in the ab plane and 3.85 along c, with a root mean square of 3.69. On their own k-mesh, these sums have 0.18 states per eV and atom at the Fermi level.", "The resistivity times λ is 27.8 × 10⁻¹⁶ Ω m² in the ab plane and 24.8 along c, with a harmonic mean of 26.7."]}, "run_times": {"this_property": ["r²SCAN single point with band energies, 2 runs (8 atoms, 392 k-points): 16 s (bands at 75 k-points) and 17 s (bands at 168 k-points) on 4 vCPUs (AMD EPYC).", "r²SCAN single point with band energies (8 atoms, 392 k-points, bands at 320 k-points): 10 s on 16 vCPUs (AMD EPYC).", "BoltzTraP2, band interpolation and Boltzmann transport, 2 runs (8 atoms, 7 bands): 11 s (75 irreducible k-points) and 14 s (168 irreducible k-points) on 4 vCPUs (AMD EPYC).", "Together these used 6.5 vCPU-minutes."]}}